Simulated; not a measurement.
{"formula": "Sr2MgCrN4", "space_group": "Pmmn", "property": "Seebeck coefficient against doping and temperature", "of": {"carriers": "electrons"}, "method": {"name": "Boltzmann equation at a constant relaxation time, on r²SCAN's bands with spin–orbit coupling", "program": "The DFT code and BoltzTraP2 26.3.1", "known_error": "In our only tests with gaps over 1 eV in r²SCAN, on three oxides and TiCoSb, whose gaps reach 2.2 eV, it fell short of all 14 measured coefficients, typically by a third."}, "notes": ["BoltzTraP2 interpolated the bands from 127 k-points that symmetry leaves distinct, and misses further points near the edges by about 1 meV.", "Each mass is that of one parabolic band with as many electrons and the same conductivity or Seebeck coefficient. Those are of the electrons alone, and count the undoped crystal's own among them.", "While one sign of carrier conducts, the coefficient depends on how the relaxation time changes with energy, and not on its length. The second set of values has scattering in proportion to the density of states, which in doped crystals missed measurements by more, nearly always falling short, and sometimes had the wrong sign.", "The highest power factor is sought among the dopings of 10¹⁷ to 10²¹ per cm³ that give the coefficient the carriers' own sign, and leave the Fermi level within 0.5 eV of the gap.", "Doping only moves the Fermi level in the static crystal's bands, which is crude at 10²¹ per cm³. Phonon drag and polarons are left out, and whether the crystal can be so doped or so heated isn't calculated.", "The remaining notes are on the crystal's structure and ground state.", "The gap in r²SCAN is typically 20 to 30% too narrow, by our tests."], "caution": "Some of these results are doubtful; see the notes after them.", "structure": {"origin_choice": 2, "cell": {"a": 5.724, "b": 6.939, "c": 6.045}, "sites": [["Sr", "4e", 0.25, 0.0023, 0.2391], ["Mg", "2a", 0.25, 0.25, 0.7896], ["Cr", "2b", 0.25, 0.75, 0.8058], ["N", "4e", 0.25, 0.5346, 0.6554], ["N", "4f", 0.5119, 0.25, 0.0185]], "relaxed_in": "r²SCAN", "starting_structure": "a calculated one from the Alexandria database"}, "values": {"net_doping_per_cm3": [1e+18, 1e+19, 1e+20, 1e+21], "seebeck_coefficient_microvolt_per_K": {"300 K": [-580, -383, -192, -45], "600 K": [-657, -459, -263, -85], "900 K": [-647, -499, -302, -114]}, "seebeck_coefficient_with_scattering_by_density_of_states_microvolt_per_K": {"300 K": [-532, -336, -156, -35], "600 K": [-625, -427, -234, -67], "900 K": [-645, -471, -275, -89]}, "seebeck_coefficient_by_axis_microvolt_per_K": {"a": {"300 K": [-587, -389, -199, -47], "600 K": [-664, -466, -269, -88], "900 K": [-672, -504, -307, -116]}, "b": {"300 K": [-583, -386, -195, -43], "600 K": [-657, -459, -262, -81], "900 K": [-642, -496, -300, -109]}, "c": {"300 K": [-533, -335, -140, -16], "600 K": [-600, -402, -206, -80], "900 K": [-449, -466, -276, -154]}}, "conductivity_over_relaxation_time_1e18_per_ohm_m_s": {"300 K": [0.023, 0.23, 2.2, 18], "600 K": [0.02, 0.2, 2.0, 17], "900 K": [0.02, 0.19, 1.8, 16]}, "conductivity_over_relaxation_time_by_axis_1e18_per_ohm_m_s": {"a": {"300 K": [0.032, 0.32, 3.1, 28], "600 K": [0.03, 0.3, 3.0, 27], "900 K": [0.03, 0.28, 2.8, 25]}, "b": {"300 K": [0.031, 0.31, 3.0, 25], "600 K": [0.028, 0.28, 2.7, 23], "900 K": [0.027, 0.25, 2.5, 22]}, "c": {"300 K": [0.0062, 0.061, 0.51, 1.3], "600 K": [0.0036, 0.035, 0.32, 1.5], "900 K": [0.0031, 0.026, 0.24, 1.7]}}, "undoped_seebeck_coefficient_microvolt_per_K": {"600 K": -298, "900 K": -206}, "undoped_seebeck_coefficient_with_scattering_by_density_of_states_microvolt_per_K": {"600 K": -555, "900 K": -475}, "undoped_seebeck_coefficient_by_axis_microvolt_per_K": {"a": {"600 K": -670, "900 K": -420}, "b": {"600 K": -242, "900 K": -181}, "c": {"600 K": 580, "900 K": 464}}, "undoped_conductivity_over_relaxation_time_1e18_per_ohm_m_s": {"600 K": 7.8e-05, "900 K": 0.0068}, "undoped_conductivity_over_relaxation_time_by_axis_1e18_per_ohm_m_s": {"a": {"600 K": 9.2e-05, "900 K": 0.0085}, "b": {"600 K": 0.00011, "900 K": 0.0094}, "c": {"600 K": 3.2e-05, "900 K": 0.0024}}, "undoped_carriers_of_each_sign_per_cm3": {"600 K": 2500000000000000.0, "900 K": 2.3e+17}, "fermi_level_above_the_conduction_band_bottom_eV": {"300 K": [-0.11, -0.05, 0.02, 0.18], "600 K": [-0.28, -0.16, -0.03, 0.17], "900 K": [-0.46, -0.28, -0.1, 0.15]}, "conductivity_mass_in_electron_masses": {"300 K": [1.2, 1.2, 1.3, 1.6], "600 K": [1.4, 1.4, 1.4, 1.6], "900 K": [1.5, 1.5, 1.5, 1.7]}, "seebeck_mass_in_electron_masses": {"300 K": [2.0, 2.0, 1.9, 1.5], "600 K": [1.8, 1.8, 1.7, 1.5], "900 K": [1.6, 1.6, 1.6, 1.4]}, "highest_power_factor_over_relaxation_time_1e10_W_per_m_K2_s": {"300 K": 8.5, "600 K": 17, "900 K": 24}, "doping_at_that_power_factor_per_cm3": {"300 K": 2e+20, "600 K": 3e+20, "900 K": 5e+20}, "seebeck_coefficient_at_that_power_factor_microvolt_per_K": {"300 K": -154, "600 K": -166, "900 K": -174}, "gap_of_these_bands_eV": 1.19}, "ground_state": {"method": "r²SCAN", "program": "dft", "energy_above_hull_meV_per_atom": 49, "magnetic_order": "none"}, "notes_on_the_results": {"notes": ["The undoped crystal's own electrons and holes change the coefficient by 10 μV/K or more up to 10¹⁸ per cm³ at 900 K, and the second set's often at heavier doping and lower temperature too. Those values hang on the gap, and on giving electrons and holes the same relaxation time. r²SCAN usually makes a gap too narrow. HSE06 gives these bands a gap of 1.97 eV.", "The bands have a gap of 1.19 eV, against a gap of 1.19 eV without spin–orbit coupling.", "Within 0.3 eV of their bottom, the conduction bands have minima at a point near k = (0, 0, 0.28) (2 valleys). Here k is in the reciprocal axes of the conventional cell. Valleys with a barrier of under 15 meV between them count as one.", "The undoped values hang on the gap, and the coefficient above all on the assumption that electrons and holes have the same relaxation time. At 600 K they hold only for a perfect crystal, since a real one's defects can outnumber so few carriers. At 600 K the coefficient can be tens of μV/K off, since the sums count no state over 18 kT from the Fermi level. At 300 K the gap is too wide for the sums to give them.", "The values without an axis are for grains of all orientations side by side. It can conduct under 5% as well along c as it does at best, so the coefficient there is of little use, and a few carriers of the other sign can set it."]}, "run_times": {"this_property": ["r²SCAN+SOC single point with band energies, 3 runs (16 atoms, 36 k-points): from 10 s (bands at 9 k-points) to 34 s (bands at 107 k-points) on 16 vCPUs (Intel Xeon), summing to 72 s.", "BoltzTraP2, band interpolation and Boltzmann transport (16 atoms, 10 bands, 127 irreducible k-points): 3 s on 4 vCPUs (Intel Xeon).", "BoltzTraP2, band interpolation and search for valleys (16 atoms, 10 bands, 127 irreducible k-points): 2 s on 4 vCPUs (Intel Xeon).", "Together these used 20 vCPU-minutes."]}}